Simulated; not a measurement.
{"property": "core-level binding energies and their shifts (XPS)", "surface": "hydroxylated α-Al₂O₃(0001), with 15.3 bridging OH per nm²", "species": "AlMe (methylaluminium), after a reaction on the surface. It has become CH4Al (with H from the slab, bonded to the surface's O). Within the slab 1 O–H bond opened.", "structure_from": "r²SCAN+rVV10 in our DFT code relaxed it, after a search with a learned potential. That search was for the whole adsorbate and met this product on the way, so other products may lie lower, and the barrier to it wasn't calculated. In that functional it lies at -4.06 eV from the clean slab and the free adsorbate.", "series": ["Core levels of the products of the adsorption of AlMe on the metals, nitrides and oxides that meet in selective deposition, changing the surface"], "slab": "The slab was cut from the bulk crystal, with 4 Al–O₃–Al layers, of which the lowest is held. Each outer Al was replaced by three H. Its back is bare and relaxed. Here its cell has 50 Al, 84 O, 24 H and C in all, on 1.37 nm², which makes 0.73 of the added species per nm².", "definition": "A binding energy is the energy that takes one electron out of that atom's core shell, with the other electrons relaxed and the nuclei held, as in the main line of an X-ray photoelectron spectrum (XPS). It counts from the clean face's vacuum level, with the substrate's own lines held where they are on the clean face, as spectra are aligned in practice. A measured spectrum counts from the sample's Fermi level, and so lies several eV lower, so it's the distances between the lines here, the substrate's included, that compare with one. A shift is this line less the other, so that a positive one is a higher binding energy. Its initial-state part is the change in the depth of the shell's Kohn–Sham level without a hole, and its final-state part is the rest, which is negative where the hole is better screened. Satellites, multiplets and vibrations are left out.", "method": "Plane-wave PAW DFT in VASP 6.6.1, in r²SCAN, HSE06 and PBEsol, all on that one structure, with a cutoff of 450 eV, real-space projectors, Gaussian smearing of 0.05 eV, the Γ point, and the Coulomb kernel cut off across the vacuum. The PAW files are Al_GW, O, H and C. Each energy is the difference of two self-consistent total energies, with and without the hole (ΔSCF). The hole is spherical and has no spin, and the rest of the core is frozen. The runs have no spin. The electron leaves the slab. Our own classical correction turns the thin slab, with a hole in every cell, into a thick solid with one hole. It treats the hole as a charge in a layered dielectric (after Komsa and Pasquarello, Phys. Rev. Lett. 110, 095505, 2013), whose permittivity is the slab's own answer to a field in r²SCAN. With a hole the bands' fillings are held, with few or no empty bands, so VASP's warnings of too few bands and of their order are expected. The energy is minimised until a step gains under 3 meV, or for at most 16 steps (twice, if those still gain over 30), in PBEsol from the ground state's orbitals, and then in each other functional from the last one's. That aims at the state which grows out of the ground state, though where the hole pulls an empty level down, electrons can drift into it. Charges are Bader's, from critic2, and count the hole's own. They're only a rough guide to a shift, since a hole makes its atom's basin swell, and the border between two atoms of one element moves easily. So a species' gain of Bader electrons overstates what the hole draws from the slab, most of all where its atom is bonded to the surface. A bond here is a distance within about 0.4 Å of the sum of two covalent radii. For H that is 0.3 Å, so a line's fragment may be named without an H that bridges to the surface.", "scale": "The calculation gives only differences, so each functional is made to match one measured line of each element, which no shift depends on: Al 2p3/2 at 72.7 eV from the Fermi level in aluminium (as given by Preobrajenski et al., 2021), with HSE06 made to match r²SCAN on AlCl3 gas instead; C 1s at 290.84 eV in CH4 gas (as given by Wang and Chong, 2025); O 1s at 539.9 eV in H2O gas (as given by Ozaki et al., 2016). ", "known_errors": "Our lab check was on OH, water and small molecules on oxides, half of them on TiO₂. r²SCAN missed 14 measured shifts between two lines of one element in one sample by 0.30 eV on average, or 11% of their mean size (HSE06 by 0.31 eV and PBEsol by 0.29 eV), and by 1.1 at most, and had the right sign in 14 of the 14 of 0.2 eV or more. It missed 4 distances between lines of unlike elements by 0.34 eV on average, or 0.16% (HSE06 by 0.26 eV and PBEsol by 0.53 eV), and by 0.5 at most. That met our own marks. It had no case like this one, with such a species on this sort of substrate, so these values' errors may be larger. The scale of Al is set in a metallic crystal, and carries over to other materials less well. On such scales r²SCAN's binding energies of gases were off from measurements by -0.1 to +0.1 eV for Sn, -1.2 to -0.3 eV for Ti, -1.1 to -0.3 eV for Cr, +0.3 to +0.4 eV for Fe and +0.2 to +0.9 eV for Co (at most 0.3%), and no other element was tested. A distance between such a line and another element's has that error too, and shifts between like compounds should be surer. On the molecules by which we chose the PAW files, r²SCAN's shifts differed on average from those of all-electron PySCF, whose whole core relaxes, by 0.15 eV for Al (6%; 6 molecules; 0.09 eV in the final-state part alone), 0.05 eV for C (1%; 10 molecules; 0.03 eV in the final-state part alone) and 0.03 eV for O (2%; 8 molecules; 0.05 eV in the final-state part alone). In tests on a few insulators and semiconductors, a line moved by 0.03 eV on average and 0.16 at most with the holes twice as far apart, at the same coverage (21 holes, in PBEsol); by 0.03 eV on average and 0.10 at most with a thicker slab (9 holes, in PBEsol); by 0.01 eV on average and 0.08 at most with a finer k-mesh (15 holes, in PBEsol); by 0.03 eV on average and 0.13 at most with a cutoff of 600 eV and exact projectors (9 holes, in r²SCAN). Between our thin slabs of one compound, the distance of the substrate's own lines from each other varies by up to about 0.4 eV (0.7 in SrTiO₃). No shift of a surface species from a free molecule was checked against measurements, and such a one also has the error of the face's vacuum level. The lines are for this coverage, and include the field of the species in the other cells. In three PBEsol tests outside metals, a quarter of the coverage moved a line by 0.14 to 0.37 eV, or 14 to 27% of the species' change to the vacuum level. A line also depends on its structure: bonds 0.02 Å shorter moved one molecule's Hf 4f by 0.22 eV.", "substrate": {"about": "Its own lines are of a hole on one atom near the clean slab's middle, which is only 4 Å under its outermost atoms, moved by their initial-state shifts to the mean of that element's atoms there.", "binding_energy_eV": {"Al 2p3/2": {"r²SCAN": 77.52, "HSE06": 77.42, "PBEsol": 77.28}, "O 1s": {"r²SCAN": 534.24, "HSE06": 534.16, "PBEsol": 534.34}}, "standard_deviation_of_those_atoms'_levels_in_r²SCAN_eV": {"Al": 0.13, "O": 0.04}, "electronic_permittivity_in_the_slab's_middle_in_r²SCAN": 3.1, "change_of_the_vacuum_level_from_the_clean_face's_in_r²SCAN_eV": 0.61}, "lines": [{"line": "Al 2p3/2", "atom": "Al1", "which_is": "Al in CH4Al, bonded to H and C, and to 2 O of the surface", "atoms_like_it_with_itself": 1, "bond_lengths_ang": {"H": [1.63], "C": [1.97], "surface O": [1.75, 1.9]}, "height_over_the_clean_face's_outermost_heavy_atom_ang": 1.4, "binding_energy_eV": {"r²SCAN": 77.47, "HSE06": 77.4, "PBEsol": 77.35}, "shifts": [{"from": "the substrate's own line", "eV": {"r²SCAN": -0.05, "HSE06": -0.02, "PBEsol": 0.07}, "initial-state_part_in_r²SCAN_eV": -0.28, "final-state_part_in_r²SCAN_eV": 0.23}, {"from": "free AlMe's Al bonded to C", "eV": {"r²SCAN": -3.34, "HSE06": -3.41, "PBEsol": -3.56}, "initial-state_part_in_r²SCAN_eV": -1.87, "final-state_part_in_r²SCAN_eV": -1.47}], "in_r²SCAN": {"bader_charge_without_and_with_the_hole_e": [2.36, 2.56], "species'_gain_of_bader_electrons_with_the_hole": 0.29, "correction_for_the_hole's_images_already_included_eV": 2.39}}, {"line": "C 1s", "atom": "C2", "which_is": "C in CH4Al, bonded to 3 H and Al", "atoms_like_it_with_itself": 1, "bond_lengths_ang": {"H": [1.09, 1.1, 1.1], "Al": [1.97]}, "height_over_the_clean_face's_outermost_heavy_atom_ang": 2.7, "binding_energy_eV": {"r²SCAN": 287.71, "HSE06": 287.74, "PBEsol": 287.8}, "shifts": [{"from": "free AlMe's C bonded to 3 H and Al", "eV": {"r²SCAN": -1.66, "HSE06": -1.64, "PBEsol": -1.68}, "initial-state_part_in_r²SCAN_eV": -0.88, "final-state_part_in_r²SCAN_eV": -0.78}], "in_r²SCAN": {"bader_charge_without_and_with_the_hole_e": [-0.7, -1.34], "species'_gain_of_bader_electrons_with_the_hole": 0.11, "correction_for_the_hole's_images_already_included_eV": 2.55}}, {"line": "O 1s", "atom": "O3", "which_is": "surface O bonded to 2 Al, and to Al of the species", "atoms_like_it_with_itself": 1, "bond_lengths_ang": {"Al": [1.8, 1.92], "species Al": [1.75]}, "hydrogen_bonds": ["accepted from O, 2.15 Å from the H"], "height_over_the_clean_face's_outermost_heavy_atom_ang": 0.0, "binding_energy_eV": {"r²SCAN": 534.15, "HSE06": 534.06, "PBEsol": 534.25}, "shifts": [{"from": "the substrate's own line", "eV": {"r²SCAN": -0.09, "HSE06": -0.1, "PBEsol": -0.09}, "initial-state_part_in_r²SCAN_eV": -0.4, "final-state_part_in_r²SCAN_eV": 0.31}], "in_r²SCAN": {"bader_charge_without_and_with_the_hole_e": [-1.65, -0.93], "correction_for_the_hole's_images_already_included_eV": 2.21}}, {"line": "O 1s", "atom": "O4", "which_is": "surface O bonded to H and 2 Al, and to Al of the species", "atoms_like_it_with_itself": 1, "bond_lengths_ang": {"H": [0.98], "Al": [1.88, 2.13], "species Al": [1.9]}, "hydrogen_bonds": ["donated to O, 2.19 Å from the H", "donated to O, 2.10 Å from the H"], "height_over_the_clean_face's_outermost_heavy_atom_ang": 0.2, "binding_energy_eV": {"r²SCAN": 536.68, "HSE06": 536.59, "PBEsol": 536.62}, "shifts": [{"from": "the substrate's own line", "eV": {"r²SCAN": 2.44, "HSE06": 2.44, "PBEsol": 2.28}, "initial-state_part_in_r²SCAN_eV": 1.81, "final-state_part_in_r²SCAN_eV": 0.63}], "in_r²SCAN": {"bader_charge_without_and_with_the_hole_e": [-1.56, -0.96], "correction_for_the_hole's_images_already_included_eV": 2.21}}], "agreement_of_the_functionals": {"shifts_whose_sign_they_agree_on": 3, "shifts_whose_sign_they_disagree_on": 0, "other_shifts_within_0.1_eV_of_zero_in_one_or_more": 2, "their_mean_span": "0.11 eV, or 7% of the shifts' mean size"}, "clean_face's_top_atoms'_binding_energies_in_r²SCAN_eV": ["O bonded to H and 2 Al, 0.0 Å deep: 535.89", "Al bonded to 6 O, 0.9 Å deep: 77.47", "Al bonded to 6 O, 1.2 Å deep: 77.80", "O bonded to 4 Al, 2.2 Å deep: 534.48"], "structure": {"about": "In Å, with z along the outward normal. The atoms with lines are numbered, and the rest of the species and the slab's nearest atoms follow.", "cell_ang": [[12.576, 0.0, 0.0], [-6.288, 10.891, 0.0], [0.0, 0.0, 21.0]], "atoms": ["Al1 0.00 0.00 0.00", "C2 0.08 -1.48 1.30", "O3 -1.07 -0.02 -1.38", "O4 1.42 0.27 -1.23", "H -0.01 1.41 0.81", "H 1.09 -1.89 1.43", "H -0.58 -2.31 1.02", "H -0.22 -1.14 2.29", "H 2.13 0.95 -1.15", "H -0.16 2.23 -0.54", "Al -2.61 0.37 -2.24", "Al 1.86 -1.20 -2.32", "Al -0.01 0.91 -2.68", "H 1.07 -2.60 -0.59", "H -1.42 -2.14 -1.37", "O -0.20 2.39 -1.50", "O -1.55 1.34 -3.57", "H -3.38 -1.03 -0.55", "O 0.72 -2.29 -1.43", "O 0.48 -0.69 -3.53", "O -2.35 -1.07 -3.54", "H -0.04 -4.52 -0.53", "O 3.39 -1.65 -1.45", "O -3.06 1.92 -1.40", "O -3.76 -0.75 -1.38", "O 2.96 -0.21 -3.52", "H 3.57 -1.46 -0.53", "H -2.31 2.54 -1.38", "O 1.23 2.03 -3.54", "O -2.16 -2.76 -1.38", "O 4.30 0.81 -1.39", "O 2.48 3.00 -1.43"]}, "run_times": ["the ground state of a slab in VASP, in PBEsol and then r²SCAN and then HSE06, with its answer to a field (159 atoms): 1,207 s on 16 vCPUs (AMD EPYC).", "a core hole of a slab in VASP, in PBEsol and then r²SCAN and then HSE06, 4 runs (159 atoms): 760 to 848 s each on 16 vCPUs (AMD EPYC, Intel Xeon)."]}